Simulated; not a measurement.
{"formula": "Rb3CaMn2F9", "space_group": "P-3m1", "property": "refractive index and optical absorption", "method": {"name": "r²SCAN+U by independent particles, moved to HSE06's gap, without excitons, local fields, phonons or spin–orbit coupling", "program": "dft", "known_error": "We have no test on magnets, and in our tests on 54 other crystals with direct gaps over 1.2 eV, it missed the refractive index measured below the gap by 3% on average."}, "notes": ["In a magnet one shift for all transitions is crude, and those within an ion's own shell, which colour many such crystals, are missing.", "The onsets share the error of HSE06's gap. We have no test on such salts of divalent manganese, and in our tests on ten ionic halides without moments, to which it gave 4 to 6 eV, HSE06 was 1.1 to 2.6 eV narrower than the measured band gap.", "The remaining notes are on the crystal's structure and ground state.", "In our tests on five chlorides and bromides, the gap in r²SCAN with a U was up to 1.5 eV too narrow. We have tested no fluoride, whose gap may be several eV too narrow.", "r²SCAN+U can choose the wrong magnetic order, or give one to a crystal that really has none."], "values": {"refractive_index_at_long_wavelengths": 1.48, "electronic_permittivity": 2.2, "refractive_index_at_589_nm": 1.49, "birefringence_at_long_wavelengths": 0.0, "birefringence_at_589_nm": 0.0, "abbe_number": 85, "onset_of_direct_absorption_at_1_per_μm_eV": 6.82, "onset_above_band_gap_eV": 1.32, "onset_of_direct_absorption_at_10_per_μm_eV": 7.7, "direct_absorption_at_589_nm_per_μm": 0, "efficiency_of_an_ideal_solar_cell_0.5_μm_thick_by_direct_absorption_percent": 0.0}, "structure": {"cell": {"a": 6.091, "c": 7.469}, "sites": [["Rb", "1a", 0, 0, 0], ["Rb", "2d", "1/3", "2/3", 0.3289], ["Ca", "1b", 0, 0, 0.5], ["Mn", "2d", "1/3", "2/3", 0.8385], ["F", "3e", 0.5, 0, 0], ["F", "6i", 0.1712, 0.8288, 0.6736]], "relaxed_in": "r²SCAN+U (U = 1.7 eV on Mn)", "starting_structure": "a calculated one from the Alexandria database"}, "ground_state": {"method": "r²SCAN+U", "program": "dft", "energy_above_hull_meV_per_atom": 1, "magnetic_order": "antiferromagnetic"}, "notes_on_the_results": {"notes": ["Every transition is moved up by 1.01 eV, which makes the least direct gap 5.51 eV, as in HSE06. That is also its band gap, to within 0.02 eV.", "The transition across r²SCAN+U's least direct gap, at Γ, is forbidden or nearly so: its Kane energy 2|p|²/m is under 0.01 eV. No transition at that point up to 3.0 eV higher has a mean Kane energy of 1 eV.", "Direct absorption that is under 1 per μm, but can still matter in a thick piece, begins at the least direct gap of 5.51 eV.", "The polarisations' onsets lie close together: their spread, from where one reaches 1 per μm to where all do, is 0.04 eV.", "Up to 13 eV, the mean ε₂, smoothed by 0.1 eV, has peaks of 0.65 at 7.9 eV, 1.7 at 10.2 eV and 2.4 at 12.0 eV."]}, "run_times": {"this_property": ["HSE06 single point with band energies (15 atoms, 18 k-points, bands at 2 k-points, spin-polarised): 63 s on 16 vCPUs (Intel Xeon).", "r²SCAN+U single point with independent-particle optics (15 atoms, 144 k-points, 130 bands, k·p interpolation between the k-points, spin-polarised): 5.4 min on 4 vCPUs (Intel Xeon).", "r²SCAN+U single point with independent-particle optics (15 atoms, 144 k-points, 1 k-point for the optics, 46 empty bands, spin-polarised): 2.7 min on 4 vCPUs (Intel Xeon).", "Together these used 49 vCPU-minutes."]}}